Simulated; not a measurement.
{"material": "amorphous SiO₂/largely crystalline HfO₂ with an oxide layer of 50% Dy and 50% Ra, at 3.6×10¹⁴ cations/cm²", "family": "thinner and thicker dipole layers between amorphous silica and largely crystalline hafnia", "design": {"dopant": "Ra", "codopant": "Dy", "share": 50, "cations": 4}, "added_cations_1e14_per_cm2": {"Dy": 1.81, "Ra": 1.81}, "method": "Learned potentials made this structure. NEP89 quenched the two films, and PET-MAD relaxed them, and then, with every mass set to 25 u, melted the middle of the stack at 5000 K, held it at 3200 K for 4.5 ps, cooled it to 1400 K in 9 ps and then to 100 K, and relaxed it. r²SCAN in our DFT code at 500 eV (PAW, Γ point, dipole correction) then relaxed it for up to 12 steps, towards 0.12 eV/Å. Atoms tagged 0 stayed where the potentials put them, and those tagged 2 moved as one body. The undoped stacks' and crystalline oxides' values were calculated beforehand in our DFT code, with the same PAW files. A threshold shift is the vacuum step of a blank, which is the same stack with a layer of HfO₂, less this stack's. The learned potential is poor for open 4f shells, so it melted Y in place of Dy, and only the DFT relaxation tells the two apart. There Dy is trivalent, with its 4f electrons held in the core, so their levels are left out of the gap. The blank's layer has as many cations as this one. What HSE06 adds to the blank is taken from a blank with eight. No cell was tested for whether bonds still join the silica to the hafnia.", "check_against_measurements": "At this dose the method failed its check. With La, Al and Y, mean shifts from the blank were 0.165 V off, where predicting no shift gives 0.166, though the three came out in the measured order. From the stack with no layer, which wasn't the check's zero, they were 0.05 V off. The measured values were interpolated or scaled from other doses, and the other elements and quantities are unchecked at this one. Measured with Dy alone, in other stacks: about −0.25 V from a 1 nm cap, of which an unknown share reached the interface (Van Elshocht et al., Journal of Vacuum Science and Technology B 27, 209, 2009). No measured shift was compared for Ra.", "limits": "There is no silicon channel, gate metal or fixed charge, and the layer was put at the interface by hand. The potentials have no explicit long-range electrostatics. PET-MAD's energies favour large dipoles more than r²SCAN's do, so it probably exaggerates differences between layers. The slab's free faces can set its gap. The melt's height is fixed by an assumed volume for each oxide, which the added thickness mostly repeats.", "note": "This is one small glass. Its step scatters from glass to glass by 0.6 to 1.2 V, depending on the layer, so only the mean of many is a prediction. A state's shares are as our DFT code divides it among the atoms, and another division would give other shares.", "caution": "Some of these results are doubtful; see the notes after them.", "zero_of_the_shifts": "The blank only adds HfO₂ to HfO₂, which should shift nothing, yet its vacuum step lies 0.21 ± 0.05 V from that of the stack with no layer, for an unknown cause. So the zero of these shifts is unsure by about that much, and those from the blank were mostly more negative than the measured ones.", "threshold_shift_of_all_cells_V": {"mean": -0.518, "standard_error": 0.079, "cells": 128, "mean_from_the_stack_with_no_layer": -0.305}, "r2SCAN": {"vacuum_step_hafnia_less_silica_eV": -0.906, "slab_gap_eV": 4.009, "highest_filled_state_shares": {"O": 0.94, "Si": 0.01, "Hf": 0.04, "Dy": 0.01, "Ra": 0.0}, "lowest_empty_state_shares": {"O": 0.44, "Si": 0.01, "Hf": 0.53, "Dy": 0.01, "Ra": 0.01}, "threshold_shift_V": -1.34, "largest_force_left_eV_per_angstrom": 0.312, "dopants": {"Dy": {"effective_coordination_number": 5.04, "oxygen_bond_angstrom": 2.262, "share_of_its_oxygens_on_Si": 0.27, "share_of_its_oxygens_on_Hf": 0.91}, "Ra": {"effective_coordination_number": 5.49, "oxygen_bond_angstrom": 2.804, "share_of_its_oxygens_on_Si": 0.77, "share_of_its_oxygens_on_Hf": 0.46}}, "Si_O_Si_bridges": 44, "oxygens_on_one_Si": 8, "O_O_bonds": 0}, "structure_from_the_learned_potentials": {"cell_angstrom": [10.5, 10.5, 28.0], "elements": "O O O O Si Si O Si Si Si Si O O Si O O O O Si O O O Si O O O Si Si O Si Si Si Si O O O O Si O O O Si O Si O O O O Si O O O O O O Si Si O Si O O O O O Si O O O O Si O O Hf O O O O O O O O O O O O O O Hf O Hf O Hf O O Hf O O O O O Hf Hf O Hf O O O O O Hf O Hf Hf Hf O Hf O Hf O Hf O O O O O O Hf Hf Hf O Hf O O O Hf Hf Hf O O O O Hf Hf O Dy O Ra O O Dy O O Ra", "tags": "111001101011111101001001001001000101011101111011100000110100111010100101112111121122211222112212121121212222222112221212121211122212112121121112111111111", "positions_angstrom": [[1.64, 4.373, 11.211], [1.192, 10.339, 15.721], [7.779, 3.092, 15.318], [1.158, 9.436, 7.244], [10.282, 9.322, 8.05], [7.569, 6.145, 12.257], [1.741, 0.48, 13.096], [3.871, 9.848, 6.558], [7.281, 3.285, 13.821], [7.702, 5.45, 6.51], [3.853, 0.203, 9.41], [3.981, 6.882, 10.699], [0.633, 6.616, 10.068], [7.539, 9.04, 12.948], [3.076, 8.99, 12.044], [6.074, 9.753, 15.495], [6.388, 6.367, 6.31], [10.477, 8.717, 11.883], [8.786, 3.986, 8.903], [4.925, 8.612, 6.388], [10.288, 4.407, 9.201], [4.45, 1.598, 8.88], [5.206, 7.167, 7.071], [9.372, 0.893, 11.111], [5.641, 7.363, 8.636], [8.546, 9.056, 5.47], [3.227, 7.392, 12.053], [4.771, 2.083, 7.366], [7.656, 3.997, 5.775], [1.143, 5.015, 9.854], [1.164, 9.407, 5.632], [3.706, 4.853, 7.966], [9.131, 0.048, 5.873], [4.858, 4.954, 9.161], [3.899, 6.18, 7.031], [8.207, 3.314, 10.273], [9.299, 10.493, 7.503], [8.2, 2.04, 11.284], [4.225, 0.908, 12.336], [4.111, 6.841, 13.261], [9.624, 7.906, 7.59], [9.521, 9.773, 11.006], [1.624, 6.891, 12.391], [5.623, 0.345, 11.606], [5.036, 10.036, 10.328], [0.422, 7.996, 5.224], [2.562, 0.43, 10.403], [6.629, 6.132, 10.898], [5.327, 6.344, 9.89], [3.931, 3.467, 7.135], [6.352, 2.299, 7.234], [4.395, 0.877, 6.323], [0.125, 0.099, 5.167], [2.744, 9.601, 5.373], [6.157, 9.966, 12.871], [2.267, 0.413, 14.671], [9.46, 7.758, 5.954], [8.045, 9.189, 11.361], [7.792, 2.586, 6.581], [8.871, 6.288, 5.734], [8.32, 2.551, 12.799], [6.718, 1.382, 11.091], [7.109, 7.458, 13.126], [8.246, 1.367, 5.591], [2.831, 0.07, 11.961], [8.867, 2.793, 7.792], [9.251, 6.376, 12.013], [2.251, 5.004, 8.665], [7.91, 5.144, 8.115], [0.193, 7.111, 11.52], [3.472, 9.816, 8.146], [10.276, 9.482, 9.622], [5.118, 0.92, 14.875], [3.394, 8.053, 17.193], [1.548, 9.602, 22.831], [6.089, 4.494, 17.151], [5.944, 7.538, 16.927], [8.494, 2.624, 19.123], [2.511, 6.454, 15.396], [6.79, 6.104, 22.833], [0.826, 7.852, 17.197], [3.446, 4.469, 17.16], [1.862, 7.852, 21.014], [9.605, 9.607, 22.781], [9.602, 6.112, 22.788], [3.16, 0.697, 17.337], [8.193, 0.776, 17.194], [5.642, 0.855, 22.402], [4.392, 4.362, 20.821], [8.234, 6.108, 21.311], [3.277, 9.53, 19.244], [4.681, 7.849, 18.747], [4.392, 0.855, 20.816], [7.118, 4.357, 21.018], [7.259, 6.081, 17.635], [7.117, 0.856, 21.017], [8.537, 7.81, 17.06], [4.348, 6.114, 22.779], [8.488, 6.27, 19.213], [5.818, 2.522, 13.788], [5.646, 4.356, 22.405], [4.634, 0.988, 18.689], [7.116, 7.856, 21.02], [4.703, 4.369, 18.715], [1.865, 0.855, 21.014], [9.644, 0.856, 20.827], [9.604, 2.606, 22.782], [6.791, 9.606, 22.833], [1.863, 4.358, 21.008], [2.98, 9.604, 21.297], [4.349, 9.607, 22.77], [9.54, 0.833, 18.749], [2.031, 9.548, 17.594], [0.4, 0.854, 22.408], [9.644, 4.358, 20.828], [5.642, 7.855, 22.406], [2.973, 1.867, 14.971], [0.4, 4.355, 22.409], [0.435, 9.804, 18.74], [0.398, 7.853, 22.412], [0.852, 4.466, 16.958], [1.546, 6.101, 22.832], [8.439, 9.496, 19.132], [1.547, 2.608, 22.825], [5.553, 1.609, 16.647], [3.299, 2.647, 19.131], [7.264, 2.792, 17.265], [2.983, 6.106, 21.3], [8.232, 9.606, 21.31], [4.35, 2.607, 22.77], [10.052, 4.257, 18.614], [6.791, 2.606, 22.829], [5.85, 2.612, 18.892], [0.5, 6.06, 18.889], [8.234, 2.606, 21.308], [9.879, 7.824, 18.72], [2.981, 2.607, 21.295], [5.833, 6.141, 19.079], [8.591, 4.502, 17.33], [9.645, 7.853, 20.827], [0.4, 2.3, 18.351], [2.058, 6.062, 17.334], [7.214, 9.447, 17.113], [4.392, 7.854, 20.818], [4.384, 7.823, 15.219], [8.574, 9.468, 14.04], [2.86, 4.365, 13.456], [3.575, 9.914, 14.701], [3.287, 6.189, 19.094], [2.201, 2.696, 17.146], [7.259, 4.854, 13.21], [5.753, 9.706, 18.478], [10.452, 7.922, 14.761]]}, "structure_after_r2SCAN": {"cell_angstrom": [10.5, 10.5, 28.0], "elements": "O O O O Si Si O Si Si Si Si O O Si O O O O Si O O O Si O O O Si Si O Si Si Si Si O O O O Si O O O Si O Si O O O O Si O O O O O O Si Si O Si O O O O O Si O O O O Si O O Hf O O O O O O O O O O O O O O Hf O Hf O Hf O O Hf O O O O O Hf Hf O Hf O O O O O Hf O Hf Hf Hf O Hf O Hf O Hf O O O O O O Hf Hf Hf O Hf O O O Hf Hf Hf O O O O Hf Hf O Dy O Ra O O Dy O O Ra", "tags": "111001101011111101001001001001000101011101111011100000110100111010100101112111121122211222112212121121212222222112221212121211122212112121121112111111111", "positions_angstrom": [[1.644, 4.371, 11.14], [1.388, 11.256, 15.779], [8.054, 3.725, 15.275], [1.158, 9.436, 7.244], [10.282, 9.322, 8.05], [7.718, 6.277, 12.156], [1.87, 0.805, 13.073], [3.871, 9.848, 6.558], [7.476, 3.538, 13.814], [7.702, 5.45, 6.51], [3.884, 0.184, 9.417], [4.032, 6.974, 10.805], [0.75, 6.685, 10.068], [7.623, 9.103, 12.861], [3.175, 9.123, 12.318], [6.372, 10.682, 15.518], [6.388, 6.367, 6.31], [10.594, 8.793, 11.88], [8.786, 3.986, 8.903], [4.925, 8.612, 6.388], [10.257, 4.505, 9.177], [4.45, 1.598, 8.88], [5.206, 7.167, 7.071], [9.47, 0.933, 11.151], [5.641, 7.363, 8.636], [8.546, 9.056, 5.47], [3.329, 7.496, 12.223], [4.771, 2.083, 7.366], [7.656, 3.997, 5.775], [1.128, 5.066, 9.831], [1.164, 9.407, 5.632], [3.706, 4.853, 7.966], [9.131, 0.048, 5.873], [4.807, 5.005, 9.242], [3.899, 6.18, 7.031], [8.241, 3.294, 10.279], [9.299, 10.493, 7.503], [8.29, 2.061, 11.357], [4.333, 1.055, 12.201], [4.304, 6.987, 13.362], [9.624, 7.906, 7.59], [9.608, 9.815, 11.007], [1.744, 6.966, 12.418], [5.684, 0.309, 11.604], [5.106, 10.036, 10.287], [0.422, 7.996, 5.224], [2.603, 0.359, 10.427], [6.676, 6.271, 10.854], [5.329, 6.43, 9.925], [3.931, 3.467, 7.135], [6.352, 2.299, 7.234], [4.395, 0.877, 6.323], [0.125, 0.099, 5.167], [2.744, 9.601, 5.373], [6.103, 9.763, 12.771], [2.421, 1.123, 14.611], [9.46, 7.758, 5.954], [8.129, 9.206, 11.273], [7.792, 2.586, 6.581], [8.871, 6.288, 5.734], [8.431, 2.62, 12.856], [6.825, 1.351, 11.209], [7.331, 7.516, 13.133], [8.246, 1.367, 5.591], [2.929, 0.186, 12.008], [8.867, 2.793, 7.792], [9.373, 6.447, 11.908], [2.251, 5.004, 8.665], [7.91, 5.144, 8.115], [0.337, 7.175, 11.536], [3.472, 9.816, 8.146], [10.33, 9.518, 9.609], [5.153, 1.661, 15.309], [3.827, 8.965, 17.176], [1.978, 10.569, 22.791], [6.498, 5.406, 17.133], [6.353, 8.459, 16.888], [8.934, 3.586, 19.081], [2.734, 7.546, 15.434], [7.22, 7.071, 22.794], [1.245, 8.806, 17.235], [3.832, 5.413, 17.116], [2.292, 8.819, 20.974], [10.035, 10.574, 22.741], [10.032, 7.078, 22.748], [3.724, 1.604, 17.072], [8.622, 1.683, 17.182], [6.072, 1.821, 22.362], [4.822, 5.328, 20.781], [8.664, 7.075, 21.272], [3.69, 10.568, 19.168], [5.116, 8.8, 18.696], [4.822, 1.822, 20.776], [7.548, 5.323, 20.978], [7.66, 7.017, 17.598], [7.547, 1.823, 20.978], [8.948, 8.758, 17.052], [4.778, 7.081, 22.739], [8.918, 7.174, 19.163], [5.972, 2.875, 13.893], [6.076, 5.323, 22.366], [5.054, 1.958, 18.675], [7.546, 8.823, 20.98], [5.104, 5.314, 18.671], [2.295, 1.821, 20.974], [10.074, 1.823, 20.788], [10.034, 3.573, 22.743], [7.221, 10.573, 22.794], [2.293, 5.325, 20.968], [3.41, 10.571, 21.258], [4.779, 10.574, 22.731], [9.993, 1.772, 18.704], [2.457, 10.468, 17.499], [0.83, 1.821, 22.369], [10.074, 5.325, 20.789], [6.072, 8.822, 22.366], [3.074, 2.618, 14.734], [0.83, 5.322, 22.369], [0.892, 10.781, 18.698], [0.828, 8.82, 22.372], [1.23, 5.424, 16.959], [1.976, 7.068, 22.792], [8.882, 10.448, 19.113], [1.977, 3.575, 22.785], [6.004, 2.539, 16.827], [3.686, 3.546, 19.025], [7.688, 3.715, 17.281], [3.413, 7.073, 21.26], [8.662, 10.573, 21.27], [4.78, 3.574, 22.73], [10.437, 5.225, 18.565], [7.221, 3.572, 22.79], [6.277, 3.595, 18.972], [0.913, 7.01, 18.889], [8.664, 3.572, 21.268], [10.291, 8.794, 18.689], [3.411, 3.574, 21.256], [6.252, 7.081, 19.047], [9.001, 5.435, 17.215], [10.075, 8.82, 20.788], [0.827, 3.252, 18.283], [2.443, 7.01, 17.35], [7.604, 10.372, 17.075], [4.822, 8.821, 20.778], [4.594, 8.494, 15.078], [8.604, 9.741, 13.892], [3.74, 4.16, 12.506], [3.712, 10.602, 14.798], [3.709, 7.134, 19.079], [2.553, 3.659, 17.004], [7.35, 4.941, 12.965], [6.19, 10.635, 18.473], [10.805, 8.662, 14.747]]}, "notes_on_the_results": {"known_limit": "Where our DFT code holds a lanthanide's 4f shell in the core, it uses pslibrary's PAW files with an added f projector. That projector was set by agreement with VASP, so a repeat in VASP isn't wholly independent. "}, "run_times": ["melt and quench of 2 cells with the learned potential PET-MAD, 64 runs (153 atoms): 2,595 to 5,361 s each on 4 vCPUs (AMD EPYC, Intel Xeon).", "r²SCAN relaxation in our DFT code, 128 runs (153 atoms): 208 to 2,687 s each on 16 vCPUs (AMD EPYC, Intel Xeon).", "HSE06 single point in our DFT code, 4 runs (153 atoms): 413 to 945 s each on 16 vCPUs (AMD EPYC, Intel Xeon)."]}